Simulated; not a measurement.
{"formula": "FeCoIr4", "space_group": "Cmc2_1", "property": "Bader charges", "method": {"name": "r²SCAN, with Bader's analysis of the density", "program": "our DFT code", "known_error": "In our tests on over 100 crystals, our DFT code's and VASP's mean charges of an element differed by 0.01 e in the median, and by about 0.3 e at most, in perchlorates, where our DFT code's match a calculation with all the electrons."}, "notes": ["Sites are numbered by element in the order of the structure's list, and are given only where an element's atoms differ by 0.05 e or more.", "A Bader charge is not an oxidation state: in a salt it's usually smaller, and in an alloy it also counts how the atoms share the space.", "Our own script averages the atoms' charges, and gives any maximum of the density on a bond between two like atoms of a non-metal or metalloid to those atoms.", "Electrons between the atoms, as in an electride, count as an atom's unless the density has a maximum there.", "The values leave out spin–orbit coupling.", "The remaining notes are on the crystal's structure and ground state.", "r²SCAN puts the magnetic metals Cr, Fe and Co too low in energy beside many of their compounds, so one that has been made can seem unstable, most of all where that element is among its competing phases.", "r²SCAN can give a metal moments that are too large, or that the real one lacks, and can choose the wrong order."], "structure": {"cell": {"a": 3.774, "b": 11.225, "c": 7.6}, "sites": [["Fe", "4a", 0, 0.1643, 0], ["Co", "4a", 0, 0.3363, 0.2475], ["Ir", "4a", 0, 0.0008, 0.7529], ["Ir", "4a", 0, 0.1711, 0.5033], ["Ir", "4a", 0, 0.33, 0.7553], ["Ir", "4a", 0, 0.4987, 0.5015]], "relaxed_in": "r²SCAN", "starting_structure": "a calculated one from the Alexandria database"}, "values": {"mean_charges_e": {"Fe": 0.77, "Co": 0.43, "Ir": -0.3}, "charges_of_unlike_sites_e": {"Ir1": -0.27, "Ir2": -0.31, "Ir3": -0.33, "Ir4": -0.28}, "mean_basin_volumes_Å3": {"Fe": 9.4, "Co": 9.9, "Ir": 15.3}}, "ground_state": {"method": "r²SCAN", "program": "our DFT code", "energy_above_hull_meV_per_atom": 76, "magnetic_order": "antiferromagnetic"}, "run_times": {"this_property": ["Our DFT code, r²SCAN single point with Bader charges (24 atoms, 320 k-points, spin-polarised): 99 s on 16 vCPUs (AMD EPYC)."]}}